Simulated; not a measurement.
{"formula": "TaF5", "space_group": "Pnma", "property": "effective masses", "method": {"name": "r²SCAN+rVV10 without spin–orbit coupling or phonons, as the bare bands' conductivity masses, averaged over each edge's carriers at 300 K", "program": "The DFT code and BoltzTraP2 26.3.1"}, "notes": ["A carrier's mass is the harmonic mean over directions.", "The distance to the next band is the least at one k-point, among the states within 0.1 eV of the edge.", "Spin–orbit coupling on its heavy atoms can change the masses markedly.", "Values are capped at 50 mₑ. A heavier mass is only rough, and the interpolation's noise can make it far too light.", "Coordinates of k are in the reciprocal axes of the conventional cell.", "The remaining notes are on the crystal's structure and ground state.", "The gap of a halide in r²SCAN+rVV10 is typically 25 to 35% too narrow, by our tests."], "caution": "Some of these results are doubtful; see the notes after them.", "structure": {"cell": {"a": 13.38, "b": 5.622, "c": 4.806}, "sites": [["Ta", "4c", 0.0943, 0.25, 0.1776], ["F", "4a", 0, 0, 0], ["F", "4c", 0.1461, 0.25, 0.8172], ["F", "4c", 0.493, 0.25, 0.0552], ["F", "8d", 0.1717, 0.0058, 0.308]], "relaxed_in": "r²SCAN+rVV10", "starting_structure": "a guess, made by putting other elements into another crystal's structure, and relaxing or resizing it with learned potentials"}, "values": {"electron_mass_mₑ": 4.3, "electron_masses_by_direction_mₑ": {"along b": 1.4, "along c": "over 50", "along a": "over 50"}, "electron_density_of_states_mass_mₑ": 13, "effective_density_of_conduction_states_at_300_K_per_cm3": 1.2e+21, "conduction_bottom_at": "zone-boundary point k = (0.5, 0, 0.5)", "distance_to_the_next_conduction_band_eV": 0.0, "hole_mass_mₑ": 19, "hole_masses_by_direction_mₑ": {"along c": 11, "along b": 20, "along a": "over 50"}, "hole_density_of_states_mass_mₑ": 32, "effective_density_of_valence_states_at_300_K_per_cm3": 4.5e+21, "valence_top_at": "near k = (0, 0.33, 0.33)", "distance_to_the_next_valence_band_eV": 0.0}, "ground_state": {"method": "r²SCAN+rVV10", "program": "dft", "energy_above_hull_meV_per_atom": 16, "magnetic_order": "none"}, "notes_on_the_results": {"notes": ["Electrons, whose edge lies at the zone-boundary point k = (0.5, 0, 0.5): 1.45 mₑ along b, 160 along c and 410 along a, with a harmonic mean of 4.30. Their density-of-states mass, with all bands and valleys, is 12.9 mₑ. Two bands meet at the edge, to within 5 meV.", "Holes, whose edge lies at a point near k = (0, 0.33, 0.33): 10.9 mₑ along c, 19.8 along b and 61 along a, with a harmonic mean of 18.9. Their density-of-states mass, with all bands and valleys, is 31.8 mₑ. At the edge's own wavevector, the next band lies 0.02 eV lower. Among the states within 0.1 eV of the edge, that vertical distance falls to zero.", "The remaining notes are on the crystal's structure and ground state.", "The crystal's relaxation began in space group P2_12_12_1 with 24 atoms in the primitive cell, and ended within 0.03 Å of the higher symmetry of space group Pnma.", "The crystal lies 16 meV per atom above another structure of this formula, a measured one (COD 1528377) in space group C2/m."], "on_the_method": {"known_error": "We have no test on bands as narrow as its electrons' and holes', whose masses depend strongly on the functional, and whose real carriers often hop as small polarons."}}, "run_times": {"this_property": ["r²SCAN+rVV10 single point with band energies, 4 runs (24 atoms, 24 k-points): from 14 s (bands at 40 k-points) to 1.8 min (bands at 320 k-points) on 16 vCPUs (AMD EPYC), summing to 3.9 min.", "r²SCAN+rVV10 single point with band energies (24 atoms, 24 k-points, bands at 2 k-points): 8 s on 4 vCPUs (AMD EPYC).", "BoltzTraP2, band interpolation and Boltzmann transport (24 atoms, 16 bands, 222 irreducible k-points): 8 s on 4 vCPUs (Intel Xeon).", "Together these used 63 vCPU-minutes."]}}